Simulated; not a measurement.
{"material": "amorphous SiO₂/largely crystalline HfO₂ with an oxide layer of 50% Mg and 50% Rb", "family": "dipole layers between amorphous silica and largely crystalline hafnia", "design": {"dopant": "Rb", "codopant": "Mg", "share": 50}, "added_cations_1e14_per_cm2": {"Mg": 3.63, "Rb": 3.63}, "method": "Learned potentials made this structure. NEP89 quenched the two films, and PET-MAD relaxed them, and then, with every mass set to 25 u, melted the middle of the stack at 5000 K, held it at 3200 K for 4.5 ps, cooled it to 1400 K in 9 ps and then to 100 K, and relaxed it. r²SCAN at 500 eV (PAW, Γ point, dipole correction) then relaxed it for up to 12 steps, towards 0.12 eV/Å. Atoms tagged 0 stayed where the potentials put them, and those tagged 2 moved as one body. The undoped stacks' and crystalline oxides' values were calculated beforehand in the DFT code, with the same PAW files. A threshold shift is the vacuum step of a blank, which is the same stack with a layer of HfO₂, less this stack's.", "check_against_measurements": "This method missed its check: for six elements, differences between mean shifts were 0.32 V off, where 0.25 was allowed and predicting no change gives 0.44. That supports a large change's direction, and not its size. The other quantities are unchecked. No measured shift was compared for Rb.", "limits": "There is no silicon channel, gate metal or fixed charge, and the layer was put at the interface by hand. The potentials have no explicit long-range electrostatics. PET-MAD's energies favour large dipoles more than r²SCAN's do, so it probably exaggerates differences between layers. The slab's free faces can set its gap. The melt's height is fixed by an assumed volume for each oxide, which the added thickness mostly repeats.", "note": "This is one small glass. Its step scatters from glass to glass by 0.6 to 1.2 V, depending on the layer, so only the mean of many is a prediction. A state's shares are as the DFT code divides it among the atoms, and another division would give other shares.", "zero_of_the_shifts": "The blank only adds HfO₂ to HfO₂, which should shift nothing, yet its vacuum step lies 0.26 ± 0.05 V from that of the stack with no layer, for an unknown cause. So the zero of these shifts is unsure by about that much, and those from the blank were mostly more negative than the measured ones.", "threshold_shift_of_all_cells_V": {"mean": -1.329, "standard_error": 0.092, "cells": 126, "mean_from_the_stack_with_no_layer": -1.071}, "r2SCAN": {"vacuum_step_hafnia_less_silica_eV": 0.33, "slab_gap_eV": 3.586, "highest_filled_state_shares": {"O": 0.96, "Si": 0.0, "Hf": 0.04, "Mg": 0.0, "Rb": 0.0}, "lowest_empty_state_shares": {"O": 0.67, "Si": 0.19, "Hf": 0.05, "Mg": 0.03, "Rb": 0.05}, "threshold_shift_V": -2.026, "largest_force_left_eV_per_angstrom": 0.101, "dopants": {"Mg": {"effective_coordination_number": 3.95, "oxygen_bond_angstrom": 1.986, "share_of_its_oxygens_on_Si": 0.25, "share_of_its_oxygens_on_Hf": 0.75}, "Rb": {"effective_coordination_number": 6.55, "oxygen_bond_angstrom": 2.967, "share_of_its_oxygens_on_Si": 0.33, "share_of_its_oxygens_on_Hf": 0.75}}, "Si_O_Si_bridges": 46, "oxygens_on_one_Si": 4, "O_O_bonds": 0}, "structure_from_the_learned_potentials": {"cell_angstrom": [10.5, 10.5, 29.0], "elements": "O O O O O Si Si O O O O O O O Si O O Si O O O Si Si Si Si O O Si O O O Si O Si O O O O O O O Si O O O Si O Si O O Si Si O O Si O Si O O Si Si O O O Si O Si O O Si O Si O O O O Hf Hf O Hf Hf O O O O O O O O Hf O O Hf Hf O Hf O Hf Hf O O O Hf O Hf Hf O Hf O Hf O O O O Hf O Hf Hf O Hf O Hf O Hf O O O O O O O O O O O O O O O Hf Hf Hf O O Mg O O Rb Rb Mg O Rb Mg O O O Rb Mg", "tags": "00010000110000011110000101110100111110010010011010111110110100111001111021121221221111122221212221111121122211212212122211121112221211222121211211111111111111", "positions_angstrom": [[8.595, 2.858, 5.405], [7.49, 2.323, 7.716], [4.572, 2.184, 8.0], [2.037, 5.532, 12.215], [8.938, 7.068, 8.657], [7.246, 3.088, 6.307], [4.482, 1.883, 6.411], [7.182, 4.684, 6.589], [8.644, 4.097, 16.743], [4.721, 0.192, 9.677], [0.291, 10.341, 8.07], [3.583, 8.041, 5.954], [9.866, 8.601, 6.364], [5.073, 6.066, 6.518], [10.054, 2.414, 6.008], [4.358, 4.208, 12.677], [2.421, 9.953, 14.988], [4.682, 1.813, 9.595], [3.416, 2.245, 10.537], [5.875, 2.416, 5.727], [7.478, 7.368, 6.555], [3.532, 6.531, 6.558], [8.811, 2.454, 8.638], [2.27, 9.68, 13.431], [6.568, 6.095, 7.092], [8.87, 3.807, 9.501], [3.759, 8.5, 10.553], [2.298, 1.328, 11.33], [2.935, 6.519, 8.078], [3.453, 4.947, 10.117], [10.207, 0.818, 5.67], [3.209, 9.513, 6.541], [4.609, 6.518, 11.941], [10.104, 8.761, 11.91], [2.094, 0.103, 10.223], [1.161, 2.216, 11.976], [9.004, 1.155, 9.558], [2.65, 5.409, 5.744], [6.499, 6.269, 8.713], [6.0, 2.33, 10.419], [4.184, 0.282, 6.166], [2.167, 3.931, 6.285], [0.983, 5.712, 9.804], [8.343, 9.506, 8.182], [10.048, 2.59, 7.618], [7.68, 6.782, 9.692], [2.931, 0.428, 12.582], [9.527, 10.202, 9.08], [7.895, 5.68, 10.891], [0.786, 3.398, 5.582], [3.583, 5.185, 11.721], [4.369, 8.124, 11.992], [9.95, 9.401, 10.43], [0.743, 9.412, 12.858], [0.673, 5.8, 11.388], [2.064, 4.099, 7.919], [3.381, 9.779, 9.641], [3.26, 8.422, 13.11], [1.741, 9.798, 5.946], [8.665, 4.247, 11.024], [8.673, 8.107, 7.388], [3.147, 9.31, 8.143], [10.467, 7.184, 11.778], [5.801, 8.809, 12.436], [7.225, 9.165, 11.699], [3.262, 2.797, 5.88], [2.335, 5.307, 8.99], [7.256, 8.167, 10.422], [7.257, 0.249, 11.407], [6.868, 1.808, 11.704], [8.586, 8.837, 12.58], [0.245, 10.005, 6.48], [3.918, 2.735, 23.528], [7.911, 4.303, 19.264], [0.478, 2.893, 20.018], [1.476, 2.734, 23.588], [1.879, 4.331, 19.652], [2.626, 4.483, 23.163], [9.126, 7.983, 21.574], [1.974, 10.413, 16.955], [0.037, 6.233, 22.064], [9.166, 9.738, 23.524], [5.275, 6.343, 20.044], [2.441, 8.655, 18.338], [8.267, 6.85, 18.37], [0.232, 9.487, 17.197], [0.717, 4.248, 15.036], [9.166, 2.738, 23.527], [6.724, 2.736, 23.581], [2.625, 0.983, 23.162], [6.406, 0.986, 21.763], [9.348, 2.366, 14.591], [7.872, 4.485, 23.155], [4.552, 3.004, 17.444], [1.476, 9.732, 23.587], [0.039, 2.735, 22.058], [9.128, 0.992, 21.57], [10.291, 2.826, 16.407], [7.502, 2.859, 18.046], [3.417, 4.285, 16.377], [2.803, 5.962, 18.719], [5.161, 7.575, 17.716], [2.625, 7.982, 23.164], [5.635, 6.594, 14.927], [3.841, 0.884, 19.382], [5.287, 6.236, 22.054], [6.401, 4.486, 21.764], [7.872, 7.984, 23.156], [10.417, 9.587, 19.905], [7.433, 2.928, 14.6], [3.878, 0.986, 21.576], [5.781, 2.092, 18.961], [6.725, 6.236, 23.58], [3.918, 9.738, 23.534], [0.551, 8.182, 18.627], [3.877, 7.989, 21.577], [3.977, 7.66, 19.332], [7.875, 0.986, 23.154], [1.154, 0.984, 21.772], [0.041, 9.733, 22.057], [0.297, 6.104, 19.848], [9.467, 5.36, 18.499], [1.298, 1.619, 16.289], [5.288, 2.735, 22.055], [8.104, 2.929, 11.788], [0.787, 4.141, 17.813], [3.955, 0.949, 17.281], [1.152, 4.486, 21.777], [1.478, 6.233, 23.595], [3.921, 6.236, 23.531], [3.352, 3.032, 19.114], [6.726, 9.736, 23.582], [2.872, 6.834, 15.825], [4.78, 9.652, 19.829], [9.123, 4.491, 21.572], [3.874, 4.489, 21.574], [9.166, 6.235, 23.535], [9.187, 1.77, 17.943], [1.154, 7.98, 21.775], [1.625, 5.461, 16.382], [5.287, 9.736, 22.058], [4.62, 6.123, 16.467], [6.333, 2.463, 16.242], [6.403, 7.986, 21.765], [0.176, 3.231, 13.318], [0.17, 6.627, 17.175], [10.081, 4.609, 11.823], [3.433, 2.364, 14.363], [7.635, 9.384, 19.357], [5.716, 5.486, 13.381], [1.973, 0.648, 18.926], [5.278, 9.462, 15.432], [6.65, 5.842, 18.881], [7.355, 4.652, 13.87], [6.348, 1.856, 13.235], [5.741, 4.657, 17.582], [8.499, 6.862, 15.318], [0.075, 1.045, 19.42]]}, "structure_after_r2SCAN": {"cell_angstrom": [10.5, 10.5, 29.0], "elements": "O O O O O Si Si O O O O O O O Si O O Si O O O Si Si Si Si O O Si O O O Si O Si O O O O O O O Si O O O Si O Si O O Si Si O O Si O Si O O Si Si O O O Si O Si O O Si O Si O O O O Hf Hf O Hf Hf O O O O O O O O Hf O O Hf Hf O Hf O Hf Hf O O O Hf O Hf Hf O Hf O Hf O O O O Hf O Hf Hf O Hf O Hf O Hf O O O O O O O O O O O O O O O Hf Hf Hf O O Mg O O Rb Rb Mg O Rb Mg O O O Rb Mg", "tags": "00010000110000011110000101110100111110010010011010111110110100111001111021121221221111122221212221111121122211212212122211121112221211222121211211111111111111", "positions_angstrom": [[8.595, 2.858, 5.405], [7.49, 2.323, 7.716], [4.572, 2.184, 8.0], [2.029, 5.545, 12.178], [8.938, 7.068, 8.657], [7.246, 3.088, 6.307], [4.482, 1.883, 6.411], [7.182, 4.684, 6.589], [8.31, 3.948, 16.425], [4.715, 0.191, 9.675], [0.291, 10.341, 8.07], [3.583, 8.041, 5.954], [9.866, 8.601, 6.364], [5.073, 6.066, 6.518], [10.054, 2.414, 6.008], [4.337, 4.19, 12.636], [2.42, 9.91, 14.903], [4.665, 1.811, 9.599], [3.368, 2.222, 10.504], [5.875, 2.416, 5.727], [7.478, 7.368, 6.555], [3.532, 6.531, 6.558], [8.811, 2.454, 8.638], [2.251, 9.628, 13.359], [6.568, 6.095, 7.092], [8.848, 3.83, 9.464], [3.768, 8.478, 10.512], [2.259, 1.281, 11.28], [2.935, 6.519, 8.078], [3.448, 4.916, 10.094], [10.207, 0.818, 5.67], [3.209, 9.513, 6.541], [4.608, 6.496, 11.859], [10.069, 8.745, 11.894], [2.067, 0.071, 10.167], [1.112, 2.145, 11.931], [9.016, 1.157, 9.553], [2.65, 5.409, 5.744], [6.499, 6.269, 8.713], [5.972, 2.342, 10.414], [4.184, 0.282, 6.166], [2.167, 3.931, 6.285], [0.979, 5.727, 9.78], [8.343, 9.506, 8.182], [10.048, 2.59, 7.618], [7.675, 6.793, 9.689], [2.926, 0.359, 12.496], [9.527, 10.202, 9.08], [7.894, 5.692, 10.875], [0.786, 3.398, 5.582], [3.564, 5.176, 11.694], [4.355, 8.094, 11.958], [9.934, 9.39, 10.416], [0.707, 9.404, 12.826], [0.658, 5.795, 11.366], [2.064, 4.099, 7.919], [3.383, 9.77, 9.638], [3.202, 8.35, 13.032], [1.741, 9.798, 5.946], [8.643, 4.248, 11.001], [8.673, 8.107, 7.388], [3.147, 9.31, 8.143], [10.434, 7.172, 11.747], [5.77, 8.802, 12.407], [7.192, 9.176, 11.679], [3.262, 2.797, 5.88], [2.335, 5.307, 8.99], [7.234, 8.179, 10.398], [7.228, 0.256, 11.389], [6.842, 1.821, 11.709], [8.553, 8.83, 12.554], [0.245, 10.005, 6.48], [3.574, 2.739, 23.288], [7.668, 4.28, 18.995], [0.199, 2.896, 19.786], [1.132, 2.738, 23.349], [1.623, 4.328, 19.477], [2.281, 4.487, 22.923], [8.782, 7.987, 21.334], [1.724, 10.363, 16.777], [-0.307, 6.237, 21.824], [8.822, 9.742, 23.284], [4.943, 6.333, 19.788], [2.088, 8.614, 18.165], [8.028, 6.852, 18.174], [-0.036, 9.438, 16.91], [0.521, 4.206, 14.9], [8.822, 2.742, 23.287], [6.38, 2.739, 23.342], [2.28, 0.987, 22.922], [6.061, 0.99, 21.523], [9.184, 2.287, 14.443], [7.527, 4.489, 22.916], [4.306, 3.052, 17.27], [1.132, 9.736, 23.347], [-0.305, 2.739, 21.818], [8.784, 0.996, 21.331], [10.113, 2.771, 16.259], [7.246, 2.774, 17.878], [3.208, 4.283, 16.148], [2.485, 5.913, 18.392], [4.847, 7.646, 17.481], [2.281, 7.986, 22.924], [5.511, 6.608, 14.77], [3.571, 0.907, 19.166], [4.943, 6.24, 21.814], [6.057, 4.49, 21.525], [7.528, 7.988, 22.916], [10.086, 9.596, 19.65], [7.369, 3.054, 14.616], [3.534, 0.99, 21.337], [5.518, 2.093, 18.817], [6.381, 6.24, 23.34], [3.574, 9.742, 23.294], [0.188, 8.17, 18.392], [3.532, 7.993, 21.337], [3.681, 7.69, 19.1], [7.53, 0.99, 22.914], [0.809, 0.988, 21.533], [-0.304, 9.737, 21.818], [0.01, 6.109, 19.616], [9.226, 5.345, 18.279], [1.057, 1.535, 16.011], [4.943, 2.739, 21.815], [8.116, 2.894, 11.708], [0.503, 4.117, 17.621], [3.704, 0.979, 17.089], [0.807, 4.49, 21.537], [1.134, 6.237, 23.355], [3.577, 6.24, 23.291], [3.078, 3.035, 18.917], [6.382, 9.74, 23.342], [2.639, 6.815, 15.566], [4.474, 9.642, 19.584], [8.778, 4.495, 21.332], [3.53, 4.493, 21.334], [8.822, 6.238, 23.296], [8.954, 1.725, 17.754], [0.809, 7.984, 21.535], [1.428, 5.46, 16.234], [4.943, 9.74, 21.819], [4.394, 6.16, 16.242], [6.068, 2.43, 16.113], [6.059, 7.99, 21.525], [0.045, 3.13, 13.236], [-0.119, 6.582, 16.938], [10.078, 4.59, 11.764], [3.35, 2.311, 14.248], [7.328, 9.384, 19.201], [5.709, 5.477, 13.265], [1.697, 0.642, 18.704], [5.273, 9.665, 15.432], [6.403, 5.828, 18.71], [7.37, 4.684, 13.661], [6.311, 1.896, 13.218], [5.488, 4.7, 17.376], [8.347, 6.984, 15.112], [-0.185, 1.038, 19.243]]}, "run_times": ["melt and quench of 2 cells with the learned potential PET-MAD, 64 runs (158 atoms): 4,064 to 5,571 s each on 4 vCPUs (AMD EPYC).", "r²SCAN relaxation, 126 runs (158 atoms): 115 to 1,168 s each on 16 vCPUs (AMD EPYC, Intel Xeon).", "HSE06 single point, 4 runs (158 atoms): 514 to 966 s each on 16 vCPUs (AMD EPYC, Intel Xeon)."]}